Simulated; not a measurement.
{"formula": "Sc2RhCu", "space_group": "Fm-3m", "property": "Bader charges", "method": {"name": "r²SCAN, with Bader's analysis of the density", "program": "our DFT code", "known_error": "In our tests on over 100 crystals, our DFT code's and VASP's mean charges of an element differed by 0.01 e in the median, and by about 0.3 e at most, in perchlorates, where our DFT code's match a calculation with all the electrons."}, "notes": ["A Bader charge is not an oxidation state: in a salt it's usually smaller, and in an alloy it also counts how the atoms share the space.", "Our own script averages the atoms' charges, and gives any maximum of the density on a bond between two like atoms of a non-metal or metalloid to those atoms.", "Electrons between the atoms, as in an electride, count as an atom's unless the density has a maximum there."], "structure": {"cell": {"a": 6.451}, "sites": [["Sc", "8c", 0.25, 0.25, 0.25], ["Rh", "4a", 0, 0, 0], ["Cu", "4b", 0.5, 0.5, 0.5]], "relaxed_in": "r²SCAN", "starting_structure": "a calculated one from the Materials Project"}, "values": {"mean_charges_e": {"Sc": 1.54, "Rh": -2.0, "Cu": -1.08}, "mean_basin_volumes_Å3": {"Sc": 10.8, "Rh": 26.2, "Cu": 19.3}}, "ground_state": {"method": "r²SCAN", "program": "our DFT code", "energy_above_hull_meV_per_atom": 17, "magnetic_order": "none"}, "notes_on_the_results": {"notes": ["The remaining notes are on the crystal's structure and ground state.", "Another structure of this formula, one from Alexandria in space group Pmma, lies 16 meV per atom below the crystal."]}, "run_times": {"this_property": ["Our DFT code, r²SCAN single point with Bader charges (4 atoms, 15×15×15 k-mesh): 10 s on 4 vCPUs (AMD EPYC)."]}}